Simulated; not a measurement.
{"material": "amorphous Zn₈₀W₂₀ oxide", "nominal_atomic_percent": {"O": 58.33, "W": 8.33, "Zn": 33.33}, "how_its_cells_were_made": "The learned potential PET-MAD-S 1.6 cooled 6 melts of about 96 atoms (starting temperature 3600 to 4200 K) at 80 to 91 K/ps, with its pressure corrected to DFT's, to 45% of their starting temperature, and then to 300 K in a few ps. VASP, in r²SCAN+rVV10 without spin, then relaxed each glass's atoms and volume at 0 K. Springs kept the hot anions from pairing. So fast a quench leaves more disorder than a real glass has, and the composition may really crystallise or unmix.", "cells": 6, "density": {"method": "The volume that VASP's r²SCAN+rVV10 gave after the learned potential's quench.", "known_error": "It was 4% from the measured density (root mean square) in 45 oxide glasses and dense films.", "g_per_cm3": 5.97}, "thermal_conductivity": {"method": "Calculated by the harmonic theory of Allen and Feldman, in r²SCAN+rVV10 without spin, by our plane-wave PAW DFT code. That relaxed each cell's atoms again at its volume, to 0.003 eV/Å, and found its force constants by perturbation theory, at 500 eV and Γ. They were interpolated to 4×4×4 wavevectors, with the long-ranged forces of the Born charges. A mode's diffusivity sums its couplings to the others by the heat flux, and we gave that sum's delta function a Gaussian's standard deviation of 0.96 to 1 meV, which is four spacings of the lower half of the modes. The modes have Bose–Einstein statistics, and the structure is frozen at every temperature. Anharmonicity, the long free paths of sound waves, any electrons' heat and a film's interfaces are left out.", "known_error": "It usually reads low, and it failed its check on films. For about 55 bulk oxide glasses at room temperature, it gave a median 0.8 of the measured value, and 0.65 to 1.1 for eight in ten. About a quarter of those were measured as diffusivities, which we multiplied by our own heat capacities. For 19 oxide and nitride films the median was 0.8 too, but that range was 0.5 to 1.6, and it predicted the changes between one laboratory's films no better than assuming none. In–Zn and In–Ga–Zn oxides read 0.45 to 0.75, and no oxide of Hf or Zr could be checked. Other temperatures are nearly unchecked, and the cold values can be much lower still, as Si₃N₄'s was at 100 K.", "numerical_tests": "In tests on three to fourteen oxide cells each, other k-points, a higher cutoff or HSE06 moved the value at 300 K by under 2%. Twice the atoms moved Al₂O₃'s by 2%, and SiO₂'s by −1 ± 8%. VASP's force constants, with our own sum, agreed within 3% in two cells.", "cautions": ["Some of these results are doubtful; see the notes after them."], "at_300_k_w_per_m_k": 0.618, "its_standard_error_over_the_cells": 0.02, "by_cell_at_300_k_w_per_m_k": {"1": 0.562, "2": 0.67, "3": 0.55, "4": 0.647, "5": 0.607, "6": 0.671}, "thermal_diffusivity_at_300_k_mm2_per_s": 0.247, "by_temperature_w_per_m_k": {"100 K": 0.387, "150 K": 0.483, "200 K": 0.546, "250 K": 0.588, "300 K": 0.618, "400 K": 0.655, "500 K": 0.676, "600 K": 0.688}, "notes_on_the_results": {"cautions": ["In cells 5 and 6, some interpolated modes away from Γ are imaginary, and are left out."]}}, "minimum_thermal_conductivity": {"method": "Cahill and Pohl's formula, for comparison, with the speeds of sound from Voigt's averages of VASP's r²SCAN+rVV10 elastic constants. For those a learned potential proposed how the ions follow a strain.", "known_error": "For about 75 oxides and nitrides, the value at 300 K was a median 1.0 times the measured one, and 0.7 to 1.6 for eight in ten. Such cells' Young's moduli average about a fifth under the measured ones, so the speeds are probably a tenth low.", "longitudinal_and_transverse_speeds_km_per_s": [4.21, 2.07], "at_300_k_w_per_m_k": 0.78, "at_high_temperature_w_per_m_k": 0.84}, "thermodynamics": {"method": "Our harmonic sums over the same r²SCAN+rVV10 modes of our DFT code, at constant volume.", "known_error": "They weren't checked against measurements. They leave out anharmonicity, expansion, the glass transition and the configurational entropy.", "heat_capacity_j_per_g_k": {"100 K": 0.206, "150 K": 0.285, "200 K": 0.343, "250 K": 0.386, "300 K": 0.418, "400 K": 0.459, "500 K": 0.483, "600 K": 0.498}, "vibrational_entropy_at_300_k_j_per_k_and_mole_of_atoms": 23.5, "zero_point_energy_mev_per_atom": 63.0}, "vibrations": {"method": "Our sums over the same harmonic r²SCAN+rVV10 modes and Allen–Feldman diffusivities of our DFT code, with the cells pooled. A participation ratio is 1 where all atoms share a mode's energy equally.", "known_error": "They weren't checked against measurements. In four cells of various glasses, VASP's wavenumbers agreed within about 5 cm⁻¹ (root mean square). So small a cell describes the lowest band poorly, and overstates a localised mode's participation ratio.", "columns": ["per cent of the modes", "their mean diffusivity in mm²/s", "per cent of the conductivity at 300 K", "their mean participation ratio at Γ", "per cent of the infrared intensity at Γ, by the Born charges of every cell"], "by_wavenumber_per_cm": {"0 to 50": [3.5, 0.567, 10.2, 0.24, 0.3], "50 to 100": [11.6, 0.359, 21.3, 0.31, 1.2], "100 to 150": [12.8, 0.312, 20.2, 0.35, 2.3], "150 to 200": [9.6, 0.28, 13.1, 0.39, 3.6], "200 to 250": [8.0, 0.227, 8.5, 0.38, 3.1], "250 to 300": [6.7, 0.154, 4.7, 0.33, 4.3], "300 to 350": [6.6, 0.156, 4.4, 0.28, 8.1], "350 to 400": [6.2, 0.169, 4.2, 0.25, 10.5], "400 to 450": [5.3, 0.161, 3.1, 0.19, 7.8], "450 to 500": [5.2, 0.146, 2.6, 0.17, 8.3], "500 to 550": [4.6, 0.15, 2.2, 0.14, 8.7], "550 to 600": [4.4, 0.152, 1.9, 0.12, 7.1], "600 to 650": [3.4, 0.121, 1.1, 0.1, 5.5], "650 to 700": [2.5, 0.131, 0.8, 0.08, 5.1], "700 to 750": [1.9, 0.127, 0.5, 0.08, 5.0], "750 to 800": [1.5, 0.133, 0.4, 0.08, 5.9], "800 to 850": [2.1, 0.15, 0.5, 0.09, 6.1], "850 to 900": [1.6, 0.094, 0.2, 0.06, 3.4], "900 to 950": [1.7, 0.046, 0.1, 0.05, 2.8], "950 to 1000": [0.8, 0.016, 0.0, 0.03, 0.8]}}, "dielectric_response": {"method": "Perturbation theory in r²SCAN+rVV10 by our DFT code, on a shifted 2×2×2 mesh, with the ions' part from the harmonic modes at Γ. One soft mode can dominate that part in a cell, so these are medians over every cell.", "known_error": "These weren't themselves checked against measurements. In 356 oxide cells both constants were a median 2% above those of a method in VASP, whose static constant erred by about 25% against measured oxides. That one was 1.6 to 1.8 times too high for five of nine films with much La or Zr, and only 0.4 to 0.6 of the four highest measured constants, those of Nb₂O₅, SrTa₂O₆, LaLuO₃ and a bismuth borate.", "electronic_dielectric_constant": 3.9, "static_dielectric_constant": 15.8, "mean_born_charges_e": {"O": -1.96, "W": 5.04, "Zn": 2.18}}, "run_times": ["r²SCAN+rVV10 relaxation, perturbation theory with a field and Allen–Feldman sums in our DFT code, 6 runs (96 to 98 atoms): 438 to 576 s each on 16 vCPUs (AMD EPYC)."]}